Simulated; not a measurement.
{"series": "Loss of F from InFₙMe₃₋ₙ as a radical, in the gas", "what_changes": "the number of F ligands, n", "about": "These values are gathered from the members' own records, and the series may have further members that aren't given here. A pair of members is compared in the methods that have both. The methods disagree on it if two put it in opposite orders, each by more than any stated margin, and it's otherwise too close to tell if one is within that margin. Signs are counted likewise. A percentage is null where the mean size is within the margin. Agreement between methods doesn't show that they're right.", "quantities": [{"quantity": "the reaction's enthalpy at 298 K, in kJ/mol", "methods_and_checks": ["Single points, in Gaussian bases, on PBE0-D3(BJ) structures, with shared vibrational and spin–orbit terms. CCSD(T) is in a triple-zeta basis, with MP2's correction to quadruple zeta. A member may never have been made. The check that follows covers only the members that are marked as within it. On 36 measured main-group bond enthalpies (nearly all to H, halogens or alkyls, and none of them to Ga or In), ωB97M-V is off by a mean of 10 kJ/mol (3.1%), and passes the marks that were set beforehand."], "members": [{"member": "InMe2F", "ωB97M-V": 508.9, "PBE0-D3(BJ)": 493.1, "r²SCAN-D4": 503.5, "ωB97M(2)": 507.9, "CCSD(T)": 505.7}, {"member": "InMeF2", "ωB97M-V": 467.8, "PBE0-D3(BJ)": 450.3, "r²SCAN-D4": 458.2, "ωB97M(2)": 466.1, "CCSD(T)": 463.3}, {"member": "InF3", "ωB97M-V": 425.8, "PBE0-D3(BJ)": 409.1, "r²SCAN-D4": 417.9, "ωB97M(2)": 424.4, "CCSD(T)": 424.9}], "agreement": {"margin": 4.0, "all methods": {"on_each_member's_sign": {"agree": 3, "disagree": 0}, "on_each_pair's_order": {"agree": 3, "disagree": 0}}, "PBE0-D3(BJ) against ωB97M-V": {"on_each_member's_sign": {"agree": 3, "disagree": 0}, "on_each_pair's_order": {"agree": 3, "disagree": 0}, "mean_difference": -16.7, "mean_absolute_difference_as_percent_of_the_mean_size": 3.6, "mean_absolute_difference_in_changes_between_members_as_percent_of_their_mean_size": 2.0}, "r²SCAN-D4 against ωB97M-V": {"on_each_member's_sign": {"agree": 3, "disagree": 0}, "on_each_pair's_order": {"agree": 3, "disagree": 0}, "mean_difference": -7.63, "mean_absolute_difference_as_percent_of_the_mean_size": 1.6, "mean_absolute_difference_in_changes_between_members_as_percent_of_their_mean_size": 5.1}, "ωB97M(2) against ωB97M-V": {"on_each_member's_sign": {"agree": 3, "disagree": 0}, "on_each_pair's_order": {"agree": 3, "disagree": 0}, "mean_difference": -1.37, "mean_absolute_difference_as_percent_of_the_mean_size": 0.3, "mean_absolute_difference_in_changes_between_members_as_percent_of_their_mean_size": 0.8}, "CCSD(T) against ωB97M-V": {"on_each_member's_sign": {"agree": 3, "disagree": 0}, "on_each_pair's_order": {"agree": 3, "disagree": 0}, "mean_difference": -2.87, "mean_absolute_difference_as_percent_of_the_mean_size": 0.6, "mean_absolute_difference_in_changes_between_members_as_percent_of_their_mean_size": 4.3}}}, {"quantity": "the length of the bond that breaks, in Å", "methods_and_checks": ["Relaxed in PBE0-D3(BJ), in the DFT code. On 33 measured gas-phase bond lengths, PBE0-D3(BJ) is off by a mean of 0.009 Å (0.5%), and passes the marks that were set beforehand."], "members": [{"member": "InMe2F", "PBE0-D3(BJ)": 1.982}, {"member": "InMeF2", "PBE0-D3(BJ)": 1.944}, {"member": "InF3", "PBE0-D3(BJ)": 1.919}]}]}